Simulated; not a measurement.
{"formula": "RbSmMo2O8", "space_group": "Pbcn", "property": "point defect", "of": {"defect": "interstitial O"}, "method": {"name": "r²SCAN supercell at one k-point, searched from several starting structures in PBEsol, corrected for its size, and set against HSE06's band edges", "program": "VASP 6.6.1, with our DFT code for the band edges and the permittivity, and pydefect 0.10.1 for the correction"}, "notes": ["Each charge's spin was chosen at a k-point that splits degenerate levels, and in PBEsol unless another came close there, so a higher one may be the true one. Only its likeliest places were calculated, so a lower one may have been missed. Only the nearest neighbours are listed, so longer bonds may be left out.", "The remaining notes are on the crystal's structure and ground state.", "Sm is calculated as trivalent, with its 4f electrons held in the core, so their moment and levels are left out. Its PAW file is pslibrary's, regenerated with an added f projector that was set by agreement with VASP.", "Sm's empty 4f level may really lie below the conduction band, and narrow the gap.", "The gap in r²SCAN is usually too narrow, unless a real 4f level lies inside it."], "caution": "Some of these results are doubtful; see the notes after them.", "structure": {"cell": {"a": 5.142, "b": 19.161, "c": 8.147}, "sites": [["Rb", "4c", 0, 0.2282, 0.25], ["Sm", "4c", 0, 0.9945, 0.25], ["Mo", "8d", 0.0208, 0.4011, 0.5134], ["O", "8d", 0.1017, 0.3174, 0.9783], ["O", "8d", 0.2253, 0.4037, 0.3393], ["O", "8d", 0.2473, 0.4641, 0.0019], ["O", "8d", 0.2369, 0.41, 0.6834]], "relaxed_in": "r²SCAN", "starting_structure": "a measured one from the Crystallography Open Database"}, "values": {"stable_charges": null, "transition_levels": null, "formation_energy_with_fermi_level_at_valence_band_top_eV": null, "formation_energy_with_fermi_level_in_mid_gap_eV": null}, "ground_state": {"method": "r²SCAN", "program": "our DFT code", "energy_above_hull_meV_per_atom": 0, "magnetic_order_without_4f_moments": "none"}, "notes_on_the_results": {"notes": ["Charges from +2 to −2 were calculated, in a supercell of 96 atoms whose images lie 9.6 Å apart. There, at one mean-value k-point, away from Γ, VASP relaxed 20 defect structures with PBEsol, and then, with r²SCAN, the best at each charge that the defect held. A relaxation stops, often at its first step in the second functional, once it is predicted to gain under 4 meV more in the first or 8 meV in the second, and that gain is counted. One that runs out of steps may have up to 50 meV left. The size correction (after Kumagai and Oba) uses a static permittivity taken as 6.3 to 10.8 by axis. In our DFT code's perturbation theory with r²SCAN a polar vibration is too near zero in frequency to fix the permittivity, and that vibration is taken as real and very soft.", "The band edges are HSE06's, by our DFT code, 5.1 eV apart. Aligned by the mean electrostatic potential, HSE06's valence-band top lies 0.71 eV below r²SCAN's, and its conduction-band bottom 0.36 eV above r²SCAN's, whose gap is 4.03 eV with the supercell's settings. The 4f electrons of Sm are held in the core, so any band edge, level or trapping that they would bring is left out. Unless it is said below, a deep level stays put while those edges move, so its depth changes by that edge's shift.", "The defect's levels aren't settled, since at a charge of +2 and −2 a run didn't finish or didn't settle.", "The study goes on without counting those runs of the defect, so none of the numbers below is settled. That leaves no calculated state at a charge of +2, though one there may be stable. It may lie far lower, so any formation energy below may be far too high, and any charge beyond those that were calculated is a guess. As the Fermi level rises through the gap, the defect's charge goes from +1 to 0, then −2. (+1/0) lies 1.39 eV above the valence-band top and 3.71 eV below the conduction-band bottom. (0/−2) lies 3.12 eV above the valence-band top and 1.99 eV below the conduction-band bottom. It takes more than one electron at once (negative U), and there the charge −1 lies 0.32 eV higher.", "At a charge of −2, it has 2 Mo at 2.11 Å, 4 O at 2.43 to 2.50 Å and 2 Sm at 2.46 Å, and 2 O atoms have moved 0.8 Å away from it. At a charge of 0, it has 1 O at 1.50 Å. At a charge of +1, with one unpaired electron and 93% of the atoms' spin on two O, it has 1 O at 1.35 Å.", "Formation energy, not settled: 2.23 eV with the Fermi level in mid-gap (0.84 eV at the valence-band top and −1.75 eV at the conduction-band bottom), under the conditions of growth that favour the defect most, with a chemical potential, counted from the element at 0 K, of −1.10 eV for O, in equilibrium with O₂ gas at 1000 K and 1 bar. Under the conditions that favour it least, it costs 1.87 eV more. Where the energy is below zero, the defect would form until it had moved the Fermi level.", "At a charge of −2 the defect can capture a hole from the valence-band top, which frees 2.80 eV. Its luminescence isn't settled, since its levels aren't, so these numbers are only for information. The atoms then move, by 5.2 amu^½ Å in mass-weighted distance, and give 1.12 eV to phonons, so the emission peaks at 1.67 eV. Of that relaxation, 0.34 eV is the correction for the cell's size, mostly for the ions' polarisation beyond it. The motion and its forces are only those within the cell. By the forces that set off that motion, the phonons' mean energy is 44 meV, and so the Huang–Rhys factor is 26. That makes the band 0.52 eV wide at half its height in the cold, and 0.63 eV at 300 K. The two states' parabolas cross 0.62 eV up, which is the classical barrier to capture without light. Any error in HSE06's gap passes into these energies. This capture is at the level (−1/−2), 2.80 eV above the valence-band top and 2.31 eV below the conduction-band bottom. That isn't among the levels above, since the state at a charge of −1 misses being stable by 0.32 eV where it comes nearest. In that state, with one unpaired electron and 85% of the atoms' spin on three O, it has 2 Mo at 2.09 Å, 4 O at 2.21 to 2.51 Å and 2 Sm at 2.68 Å, and 2 O atoms have moved 0.7 Å away from it.", "At a charge of −2 at least one starting structure didn't settle, or rearranged the whole cell, and is left out.", "The remaining notes are on the crystal's structure and ground state.", "Learned potentials relaxed some other structures of this formula and put them higher, and DFT didn't calculate them, so one may still be lower."], "on_the_method": {"known_error": "This sort of defect wasn't checked systematically, but donors' levels deeper than 0.1 eV were 0.4 eV from measured ones on average, and anion vacancies' 0.6 eV; formation energies were 0.5 eV off for Schottky and Frenkel pairs, nearly all in halides, and a like calculation of neutral oxygen vacancies was 0.8 eV off."}}, "run_times": {"this_property": ["Our DFT code, r²SCAN single point (48 atoms, 12 k-points): 25 s on 4 vCPUs (Intel Xeon).", "Our DFT code, HSE06 single point with band energies (48 atoms, 8 k-points, bands at 1 k-point): 2.6 min on 32 vCPUs (Intel Xeon).", "Our DFT code, r²SCAN single point with band energies (48 atoms, 24 k-points, bands at 4 k-points): 14 s on 16 vCPUs (AMD EPYC).", "Our DFT code, r²SCAN DFPT Γ-point phonons, permittivity and Born charges with their ground state (48 atoms, 12 k-points): 37 min on 16 vCPUs (Intel Xeon).", "pydefect, finite-size charge corrections, 17 runs: 2 to 4 s each on 4 vCPUs, summing to 45 s.", "Its runs, timed or not, include those on the perfect crystal, and any on an element, but not those behind its hull of competing phases."]}}